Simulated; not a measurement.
{"formula": "CaSnO3", "space_group": "Pnma", "property": "point defect", "of": {"defect": "interstitial Sn"}, "method": {"name": "r²SCAN supercell at one k-point, searched from several starting structures in PBEsol, corrected for its size, and set against HSE06's band edges", "program": "VASP 6.6.1, with our DFT code for the band edges and the permittivity, and pydefect 0.10.1 for the correction", "known_error": "This sort of defect wasn't checked systematically, but donors' levels deeper than 0.1 eV were 0.4 eV from measured ones on average, and anion vacancies' 0.6 eV; formation energies were 0.5 eV off for Schottky and Frenkel pairs, nearly all in halides, and a like calculation of neutral oxygen vacancies was 0.8 eV off."}, "notes": ["Charges from +4 to 0 were calculated, in a supercell of 80 atoms whose images lie 11.0 Å apart. There, at one mean-value k-point, away from Γ, VASP relaxed 19 defect structures with PBEsol, and then, with r²SCAN, the best at each charge that the defect held. A relaxation stops, often at its first step in the second functional, once it is predicted to gain under 4 meV more in the first or 8 meV in the second, and that gain is counted. One that runs out of steps may have up to 50 meV left. The size correction (after Kumagai and Oba) uses a static permittivity of 14 to 21 by axis.", "The remaining notes are on the crystal's structure and ground state.", "The gap in r²SCAN is typically 20 to 30% too narrow, by our tests."], "caution": "Some of these results are doubtful; see the notes after them.", "structure": {"cell": {"a": 5.684, "b": 7.894, "c": 5.513}, "sites": [["Ca", "4c", 0.0533, 0.25, 0.4859], ["Sn", "4a", 0, 0, 0], ["O", "4c", 0.4614, 0.25, 0.6036], ["O", "8d", 0.2013, 0.5543, 0.6979]], "relaxed_in": "r²SCAN", "starting_structure": "a measured one from the Crystallography Open Database"}, "values": {"host_band_gap_eV": 4.19, "stable_charges": [4, 2, 1, 0], "further_charges_may_be_stable": true, "transition_levels": [{"charges": "+4/+2", "above_valence_band_eV": 2.33, "below_conduction_band_eV": 1.85}, {"charges": "+2/+1", "above_valence_band_eV": 4.1, "below_conduction_band_eV": 0.09, "kind": "shallow donor"}, {"charges": "+1/0", "above_valence_band_eV": 4.16, "below_conduction_band_eV": 0.02, "kind": "shallow donor"}], "formation_energy_with_fermi_level_at_valence_band_top_eV": {"+4": -4.66, "+3": -2.0, "+2": 0.01, "+1": 4.1, "0": 8.27}, "formation_energy_with_fermi_level_in_mid_gap_eV": 3.71, "growth_for_these_energies": {"favours_the_defect": "most", "chemical_potentials_from_elements_at_0_K_eV": {"Sn": 0.0}, "in_equilibrium_with": ["elemental Sn"]}, "opposite_growth": {"chemical_potentials_from_elements_at_0_K_eV": {"Sn": -3.68}, "in_equilibrium_with": ["O₂ gas at 1000 K and 1 bar", "solid Ca₂SnO₄ from the Materials Project"], "adds_to_formation_energy_eV": 3.68}, "capture_of_a_carrier": {"charge_before": 3, "captures": "electron", "zero_phonon_line_eV": 2.18, "relaxation_energy_eV": 1.43, "mean_phonon_energy_meV": 45, "huang_rhys_factor": null, "classical_barrier_to_nonradiative_capture_eV": 0.1, "emission_peak_if_radiative_eV": 0.75, "emission_width_at_300_K_eV": 0.71}}, "ground_state": {"method": "r²SCAN", "program": "our DFT code", "energy_above_hull_meV_per_atom": 0, "magnetic_order": "none"}, "notes_on_the_results": {"notes": ["Aligned by the mean electrostatic potential, HSE06's valence-band top lies 0.80 eV below r²SCAN's, and its conduction-band bottom 0.11 eV above r²SCAN's, whose gap is 3.27 eV with the supercell's settings. These values leave out spin–orbit coupling, which hardly changes the ground state's gap. Unless it is said below, a deep level stays put while those edges move, so its depth changes by that edge's shift.", "The level (+4/+2) takes more than one electron at once (negative U), and there the charge +3 lies 0.32 eV higher. The level (+2/+1) is shallow: no deeper state of its electron was found by a search that began in PBEsol, and a hydrogen-like model with a calculated band mass of 0.41 free-electron masses binds it by roughly 0.089 eV. The level (+1/0) is shallow: no deeper state of its electron was found by a search that began in PBEsol, and a hydrogen-like model with a calculated band mass of 0.41 free-electron masses binds it by roughly 0.022 eV.", "At a charge of +2, it has 3 O at 2.09 to 2.13 Å and 1 Ca at 2.53 Å, and one Ca atom has moved 1.6 Å away from it. At a charge of +4, it has 6 O at 1.96 to 2.21 Å, and one Ca atom has moved 0.8 Å away from it.", "At a charge of 0 it or the atoms near it can rearrange, but the best such structure that was found misses being stable by 0.32 eV where it comes nearest: it has 3 O at 2.10 to 2.22 Å, and 2 O atoms have moved 0.9 to 1.0 Å away from it.", "At a charge of +3 the defect can capture an electron from the conduction-band bottom, which frees 2.18 eV. The atoms then move, by 7.4 amu^½ Å in mass-weighted distance, and give 1.43 eV to phonons, so the emission peaks at 0.75 eV. Of that relaxation, 0.46 eV is the correction for the cell's size, mostly for the ions' polarisation beyond it. The motion and its forces are only those within the cell. By the forces that set off that motion, the phonons' mean energy is 45 meV, and so the Huang–Rhys factor is 32. That makes the band 0.60 eV wide at half its height in the cold, and 0.71 eV at 300 K. The two states' parabolas cross 0.10 eV up, which is the classical barrier to capture without light. Any error in HSE06's gap passes into these energies. This capture is at the level (+3/+2), 2.01 eV above the valence-band top and 2.18 eV below the conduction-band bottom. That isn't among the levels above, since the state at a charge of +3 misses being stable by 0.32 eV where it comes nearest. In that state, with one unpaired electron and 40% of the atoms' spin on one Sn, it has 6 O at 2.02 to 2.42 Å, and one Ca atom has moved 1.6 Å away from it. Stiff modes rule the phonons' mean energy, and far softer ones the atoms' motion, so that Huang–Rhys factor can't be trusted. In our tests in GaN, this method's emission peaks were 0.15 to 0.9 eV too low.", "No run was made at a negative charge, since the search stops where PBEsol shows no level of the defect's own for more electrons, so such a state isn't ruled out. No search was made for a distortion that traps its electron on the host's atoms, and one so light is taken to stay free.", "O₂ is taken as no richer than at 1000 K and 1 bar, and all else is at 0 K. With the Fermi level less than 1.16 eV above the valence-band top its energy is below zero, so it would form until it had pushed the Fermi level back.", "The size correction reaches 3.3 eV, so the energy at a charge of +4 and +3 is less sure. Each charge's spin was chosen in PBEsol, at a k-point that splits degenerate levels, so a higher one may be the true one. Only its likeliest places were calculated, so a lower one may have been missed. Only the nearest neighbours are listed, so longer bonds may be left out. HSE06 often makes so wide a gap too narrow, by a few tenths of an eV or, in the widest, by over 2 eV, so levels may lie further from one edge or both than is given, and one just inside the true gap may be missed. The edges' error also passes into the formation energies of charged states, and of those with a shallow or localised carrier."]}, "run_times": {"this_property": ["Our DFT code, r²SCAN single point (20 atoms, 36 k-points): 11 s on 4 vCPUs (AMD EPYC).", "Our DFT code, HSE06 single point with band energies (20 atoms, 24 k-points, bands at 3 k-points): 56 s on 16 vCPUs (AMD EPYC).", "Our DFT code, r²SCAN single point with band energies (20 atoms, 90 k-points, bands at 4 k-points): 15 s on 4 vCPUs (AMD EPYC).", "Our DFT code, r²SCAN DFPT Γ-point phonons, permittivity and Born charges with their ground state (20 atoms, 36 k-points, further k-points of its own for the field's response): 36 s on 16 vCPUs (AMD EPYC).", "pydefect, finite-size charge corrections, 19 runs: 2 s each on 4 vCPUs (AMD EPYC), summing to 38 s.", "Its runs, timed or not, include those on the perfect crystal, and any on an element, but not those behind its hull of competing phases."]}}